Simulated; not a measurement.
{"formula": "YRuP", "space_group": "Pnma", "property": "Mössbauer parameters", "of": {"nucleus": "99Ru"}, "method": {"name": "r²SCAN", "program": "dft", "known_error": "In our tests its isomer shifts missed 11 measured ones by 0.06 mm/s on average, of a range of 1.9."}, "notes": ["The parameters are for atoms at rest. Velocities are for the γ ray of 89.4 keV. The coupling is eQVzz, for the excited level's tabulated quadrupole moment Q of +231 mb (Stone, IAEA, INDC(NDS)-0833, 2021).", "The isomer shift is against Ru metal, from the density at the nucleus by a straight line that is fitted to the measured shifts of 11 sites. Four of those are complex ions, which we calculated in salts of our own choice. We haven't compared this nucleus's calculated couplings with measured ones."], "values": {"sites": {"Ru": {"isomer_shift_mm_per_s": -0.47, "quadrupole_coupling_mm_per_s": 0.54, "Vzz_1e21_V_per_m2": 6.97, "asymmetry": 0.15, "Vzz_axis": "towards a neighbouring P"}}}, "structure": {"cell": {"a": 6.684, "b": 4.082, "c": 7.503}, "sites": [["Y", "4c", 0.0113, 0.25, 0.1872], ["Ru", "4c", 0.1494, 0.25, 0.5615], ["P", "4c", 0.2922, 0.25, 0.8905]], "relaxed_in": "r²SCAN", "starting_structure": "a calculated one from the Alexandria database"}, "ground_state": {"method": "r²SCAN", "program": "dft", "energy_above_hull_meV_per_atom": 119, "magnetic_order": "none"}, "notes_on_the_results": {"notes": ["By Löwdin's projections, Ru's d orbitals hold 7.49 electrons, and dxy + dx²−y² − (dxz + dyz)/2 − dz² is +0.23, with z along the axis of Vzz. These counts move charge from anions to cations, so they compare only between sites with like neighbours, and to about 0.03 electron. A positive imbalance makes Vzz more positive, but uneven p orbitals, which aren't counted, often outweigh it.", "The remaining notes are on the crystal's structure and ground state.", "Another structure of this formula, one built by analogy with a form of ScRuP, in space group P-62m, lies 52 meV per atom below the crystal."]}, "run_times": {"this_property": ["r²SCAN single point with electric field gradients, 2 runs (12 atoms): 11 s (450 k-points) and 32 s (910 k-points) on 16 vCPUs (Intel Xeon).", "r²SCAN single point (12 atoms, 450 k-points): 19 s on 16 vCPUs (Intel Xeon).", "Together these used 17 vCPU-minutes."]}}